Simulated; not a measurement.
{"formula": "CsHg2UI6", "space_group": "R-3", "property": "effective masses", "method": {"name": "r²SCAN+U without spin–orbit coupling or phonons, as the bare bands' conductivity masses, averaged over each edge's carriers at 300 K", "program": "The DFT code and BoltzTraP2 26.3.1"}, "notes": ["A carrier's mass is the harmonic mean over directions.", "The distance to the next band is the least at one k-point, among the states within 0.1 eV of the edge.", "The moments are held in their order, which a real crystal may have lost at 300 K. Another order, even of nearly the same energy, can halve or double a heavy mass.", "Values are capped at 50 mₑ. A heavier mass is only rough, and the interpolation's noise can make it far too light.", "These masses can depend strongly on the U, and with the same U two codes differed by a quarter in one of our tests. Real carriers in such a crystal may hop as small polarons, which are left out.", "In reality an actinide's 5f bands are much changed by spin–orbit coupling and by correlation, which are left out, so the figures for any edge that is made of them are only a rough guide.", "The remaining notes are on the crystal's structure and ground state.", "The ground state's moments on uranium are the spins alone, without the orbital moments that spin–orbit coupling brings. The real moments on uranium, and their order, may be quite different, or they may vanish.", "In our tests on UO₂, CeO₂ and CeF₃, the gap in r²SCAN+U was about 1 to 3 eV too narrow (against the measured gaps in Chen and Kaltsoyannis, J. Phys. Chem. C 126, 11426, 2022; Lukens et al., Chemical Science, 2023; and Itoh et al., Journal of Luminescence, 2009).", "r²SCAN+U can choose the wrong magnetic order, or give one to a crystal that really has none."], "caution": "Some of these results are doubtful; see the notes after them.", "values": {"electron_mass_mₑ": "over 50", "electron_masses_by_direction_mₑ": {"in the ab plane": 48, "along c": "over 50"}, "electron_density_of_states_mass_mₑ": 23, "effective_density_of_conduction_states_at_300_K_per_cm3": 2.9e+21, "distance_to_the_next_conduction_band_of_its_spin_eV": 0.0, "hole_mass_mₑ": 3.5, "hole_masses_by_direction_mₑ": {"in the ab plane": 3.7, "along c": 3.2}, "hole_density_of_states_mass_mₑ": 3.2, "effective_density_of_valence_states_at_300_K_per_cm3": 1.5e+20, "distance_to_the_next_valence_band_of_its_spin_eV": 0.0}, "structure": {"cell": {"a": 9.85, "c": 17.939}, "sites": [["Cs", "3a", 0, 0, 0], ["Hg", "6c", 0, 0, 0.2203], ["U", "3b", 0, 0, 0.5], ["I", "18f", 0.0226, 0.2543, 0.594]], "relaxed_in": "r²SCAN+U (U = 1 eV on uranium)", "starting_structure": "a calculated one from the Alexandria database"}, "ground_state": {"method": "r²SCAN+U", "program": "dft", "energy_above_hull_meV_per_atom": 174, "magnetic_order": "antiferromagnetic"}, "notes_on_the_results": {"notes": ["Electrons: 48.2 mₑ in the ab plane and 120 along c, with a harmonic mean of 60. Their density-of-states mass, with all bands and valleys, is 23.5 mₑ. At the edge's own wavevector, the next band of its spin lies 0.01 eV higher. Among the states within 0.1 eV of the edge, that vertical distance falls to zero.", "The magnetic cell is twice as large as the crystal's primitive cell. That folds the bands, so the next band can be the same one, brought from another wavevector.", "The remaining notes are on the crystal's structure and ground state.", "The spins lie 8.3 Å or more apart and hardly couple, so they would be paramagnetic at all but the lowest temperatures."], "on_the_method": {"known_error": "We have no test on magnets or on bands as narrow as its electrons' and holes', whose masses depend strongly on the functional and the U, and whose real carriers often hop as small polarons."}}, "run_times": {"this_property": ["r²SCAN+U single point with band energies, 5 runs (20 atoms, 50 k-points, spin-polarised): from 60 s (bands at 1 k-point) to 15 min (bands at 320 k-points) on 16 vCPUs (Intel Xeon), summing to 32 min.", "BoltzTraP2, band interpolation and Boltzmann transport (20 atoms, 26 bands, 105 irreducible k-points): 5 s on 4 vCPUs (Intel Xeon).", "Together these used 8.4 vCPU-hours."]}}